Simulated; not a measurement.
{"formula": "Y4Pt", "space_group": "I4/m", "property": "magnetic ground state among collinear orders", "method": {"name": "r²SCAN", "program": "dft", "known_error": "On metals with no moment on V to Ni or in an f shell in our tests, it told rightly whether a magnet has a net moment or is an antiferromagnet in 4 of 7, gave moments to 7 of 18 that have no magnetic order, and made weak magnets' moments several times too large. Its competing phases and elements may have used any of our builds. Put on one zero, their energies agreed within 0.13 meV per atom in nine of ten, but about one magnetic run in fifty ended in another state."}, "notes": ["The moments are spins alone, and a site's is that within a sphere whose radius is about 0.4 of its atom's shortest bond.", "The values leave out spin–orbit coupling.", "r²SCAN can give a metal moments that are too large, or that the real one lacks, and can choose the wrong order."], "caution": "Some of these results are doubtful; see the notes after them.", "values": {"magnetic_order": "antiferromagnetic", "kind_of_order_is_decided_in_this_method": true, "net_moment_μB_per_formula_unit": 0.0, "site_moments_μB": {"Y": [0.13, -0.13]}, "list_of_orders": [{"order": "the ground state's order", "energy_meV_per_magnetic_atom": -23}, {"order": "parallel spins", "energy_meV_per_magnetic_atom": 0}, {"order": "no moments", "energy_meV_per_magnetic_atom": 8.4}]}, "structure": {"cell": {"a": 8.889, "c": 3.615}, "sites": [["Y", "8h", 0.242, 0.4274, 0], ["Pt", "2a", 0, 0, 0]], "relaxed_in": "r²SCAN", "starting_structure": "a calculated one from the Alexandria database"}, "ground_state": {"method": "r²SCAN", "program": "dft", "energy_above_hull_meV_per_atom": 75}, "notes_on_the_results": {"notes": ["By their coarse meshes of k-points, the list's energies can be several meV off.", "Spins are opposed in all of the Y–Y pairs at 3.37 Å and in none at 3.62 Å.", "This is the lowest state found from eight collinear starts. The list's distances and energies, per Y, are from rougher runs with fewer k-points, on the structure relaxed from parallel spins. With the two compared states relaxed and with the full k-points, this state lies 24 meV per Y below parallel spins."]}}